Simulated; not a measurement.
{"formula": "Hf2GaN", "space_group": "R-3m", "property": "Bader charges", "method": {"name": "r²SCAN, with Bader's analysis of the density", "program": "our DFT code", "known_error": "In our tests on over 100 crystals, our DFT code's and VASP's mean charges of an element differed by 0.01 e in the median, and by about 0.3 e at most, in perchlorates, where our DFT code's match a calculation with all the electrons."}, "notes": ["A Bader charge is not an oxidation state: in a salt it's usually smaller, and in an alloy it also counts how the atoms share the space.", "Our own script averages the atoms' charges, and gives any maximum of the density on a bond between two like atoms of a non-metal or metalloid to those atoms.", "Electrons between the atoms, as in an electride, count as an atom's unless the density has a maximum there.", "The values leave out spin–orbit coupling."], "caution": "The crystal's structure or ground state is in some doubt; see the notes after the results.", "values": {"mean_charges_e": {"Hf": 1.57, "Ga": -1.15, "N": -2.0}, "mean_basin_volumes_Å3": {"Hf": 13.7, "Ga": 22.2, "N": 11.8}}, "structure": {"cell": {"a": 3.202, "c": 20.767}, "sites": [["Hf", "6c", 0, 0, 0.2276], ["Ga", "3a", 0, 0, 0], ["N", "3b", 0, 0, 0.5]], "relaxed_in": "r²SCAN", "starting_structure": "a calculated one from the Alexandria database"}, "ground_state": {"method": "r²SCAN", "program": "our DFT code", "energy_above_hull_meV_per_atom": 98, "magnetic_order": "none"}, "notes_on_the_results": {"notes": ["The remaining notes are on the crystal's structure and ground state.", "Another structure of this formula, one built by analogy with a form of Ti₂GaN, in space group P6_3/mmc, lies 53 meV per atom below the crystal."]}, "run_times": {"this_property": ["Our DFT code, r²SCAN single point with Bader charges (4 atoms, 4,096 k-points): 35 s on 4 vCPUs (AMD EPYC)."]}}